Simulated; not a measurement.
{"material": "Cm ScAl₃N₄(010) on P-6m2 WC(11-20)", "what": "A dielectric film's permittivity, and the inverse capacitance of its ideal interface, calculated in r²SCAN+rVV10", "check_against_measurements": "The interface capacitance from this method failed its check against measurements, so it is only an ideal, abrupt interface's and shouldn't be taken for a real device's. On six measured capacitors it did worse than guessing, being about 60 m²/F too low for two of amorphous Al₂O₃, for which sapphire stood in, and from 7 too low to 9 too high for the others. The permittivities were far better than guessing, but also missed the bars that were set beforehand: the static one through a few crystals with soft modes, and the electronic one narrowly.", "cell": {"method": "Both lattices are from r²SCAN+rVV10 in VASP, and the electrode is strained to fit the film. This is the pair's smallest fit, whose faces needn't be those that would grow. The learned potential PET-MAD, with D3's dispersion, relaxed 32 placings and chose the endings and how the two lie. r²SCAN+rVV10 in our DFT code then relaxed the stack to 0.01 eV/Å, within any symmetry that it nearly had, and with the electrode's last 3 Å held where that potential left it. The DFT runs have no spin. It wasn't searched for unstable modes, and nothing tests whether the two would react.", "film": {"bulk_lattice_lengths_A": [11.554, 3.202, 5.592], "atoms": 112, "thickness_between_outer_atoms_A": 21.5, "plane_at_the_interface_before_relaxing": "1 Sc and 3 Al and 4 N"}, "electrode": {"bulk_lattice_lengths_A": [2.905, 2.905, 2.833], "atoms": 56, "thickness_between_outer_atoms_A": 8.6, "plane_at_the_interface_before_relaxing": "4 W and 4 C", "strain_in_the_plane": "+0.5% and −1.3%"}, "shortest_distance_across": "1.41 Å, from the electrode's C to the film's N"}, "warnings": ["The film is one ordered cell that stands in for an alloy, and its face is named on that cell's axes."], "definitions": "The permittivity is along the film's normal. For a film of thickness t, 1/C per area is t/(ε ε₀) plus this one interface's inverse capacitance, and a capacitor's other interface adds its own. t counts from where the film would begin if all its atoms had the density of its middle, and each Å by which that plane is moved into the film adds 11.29/ε m²/F. A negative value only means that the film acts thinner than t. The added oxide thickness is the same quantity in Å of SiO₂. The electrode's imperfect screening is included. A small part of that, the Fermi level's rise within its bands, was worked out from its levels outside the program. Here t counts from 1.00 Å above the electrode's highest atom. Our DFT code's own output counts t from the input's dielectric_boundary, midway between the two sides, and lacks that small part, so it prints another value.", "with_relaxed_ions": {"method": "r²SCAN+rVV10, on 5×3 k-points with 0.15 eV of Gaussian smearing. A charged sheet over the film draws in 3×10¹² electrons per cm², and the values come from a straight line through the potential's change in the film. The ions relax in its field, at 0 K, with the film free along its normal and in shear but clamped in its plane. Constant forces cancel those that the first relaxation left.", "program": "Our DFT code (PAW, 500 eV)", "known_error": "The permittivity was a median of 4% from measurements at room temperature, on 39 crystals, but four of the five measured above 30 came out 18 to 110% too high. The inverse capacitance failed its check, and in trials on about 40 stacks a thicker film, a tighter relaxation or an electrode's finer k-mesh moved it by up to 0.8 m²/F, but for one that then fell into another structure.", "errors_from_the_lines_bend_and_any_leak_alone": {"permittivity": 0.08, "inverse_capacitance_m2_per_F": 0.1}, "static_permittivity": 9.18, "inverse_interface_capacitance_m2_per_F": -0.7, "added_oxide_thickness_A": -0.2}, "with_frozen_ions": {"method": "r²SCAN+rVV10, on 5×3 k-points with 0.15 eV of Gaussian smearing. A charged sheet over the film draws in 3×10¹² electrons per cm², and the values come from a straight line through the potential's change in the film. The ions are frozen.", "program": "Our DFT code (PAW, 500 eV)", "known_error": "The permittivity was 5% too high on average, against 36 measured crystals. This inverse capacitance wasn't compared with measurements. A k-mesh twice as fine moved it by up to 0.3 m²/F on ten electrodes. VASP repeated it within 0.5 on five of the six stacks that had a value in both codes.", "errors_from_the_lines_bend_and_any_leak_alone": {"permittivity": 0.02, "inverse_capacitance_m2_per_F": 0.09}, "electronic_permittivity": 4.8, "inverse_interface_capacitance_m2_per_F": -0.8, "added_oxide_thickness_A": -0.3}, "bulk_crystal": {"method": "The dielectric response of the film's bulk crystal in r²SCAN+rVV10, along the film's normal, at 0 K and in a fixed cell", "program": "our DFT code", "known_error": "Against measurements, the electronic value was 5% too high on average (41 crystals). The static one was a median of 5% off (43), but up to 60% too high where a mode is soft, and over three times too high in rutile.", "pressure_at_this_lattice_GPa": -0.2, "static_permittivity": 9.08, "electronic_permittivity": 4.82}, "structure": {"about": "As relaxed above. The first 112 atoms are the film's.", "cell_in_the_plane_A": [[5.592, 0.0], [0.0, 10.111]], "symbols": "Sc Al Al Al N N N N Sc Al Al Al N N N N Sc Al Al Al N N N N Sc Al Al Al N N N N Sc Al Al Al N N N N Sc Al Al Al N N N N Sc Al Al Al N N N N Sc Al Al Al N N N N Sc Al Al Al N N N N Sc Al Al Al N N N N Sc Al Al Al N N N N Sc Al Al Al N N N N Sc Al Al Al N N N N Sc Al Al Al N N N N W C W C W C W C W C W C W C W C W C W C W C W C W C W C W C W C W C W C W C W C W C W C W C W C W C W C W C W C", "positions_A": "2.92 4.82 37.47; 4.70 2.54 36.85; 3.23 -0.06 37.02; 4.64 7.48 36.96; 4.84 4.30 37.14; 3.08 1.75 37.08; 4.77 9.22 37.40; 3.01 6.74 37.06; 0.26 9.88 35.80; 2.10 7.43 35.62; 5.81 4.93 35.68; 2.06 2.37 35.63; 2.23 9.34 35.64; 0.23 6.88 35.61; 1.94 4.23 35.78; 0.23 1.85 35.57; 3.02 4.87 34.16; 4.93 2.44 33.97; 3.07 -0.13 34.04; 4.87 7.43 34.00; 5.02 4.35 34.02; 3.06 1.85 34.02; 4.81 9.31 34.13; 3.02 6.94 34.00; 0.25 9.93 32.49; 2.14 7.51 32.42; 0.28 4.95 32.45; 2.10 2.39 32.43; 2.24 9.41 32.44; 0.27 6.91 32.43; 2.02 4.27 32.50; 0.25 1.90 32.41; 3.05 4.89 30.88; 4.95 2.47 30.82; 3.09 -0.10 30.85; 4.90 7.45 30.84; 5.05 4.37 30.84; 3.08 1.87 30.84; 4.81 9.32 30.87; 3.05 6.97 30.84; 0.26 9.95 29.26; 2.16 7.52 29.25; 0.29 4.96 29.24; 2.11 2.40 29.24; 2.25 9.43 29.26; 0.29 6.92 29.24; 2.02 4.27 29.26; 0.26 1.92 29.23; 3.06 4.90 27.65; 4.96 2.47 27.63; 3.10 -0.09 27.66; 4.91 7.45 27.65; 5.05 4.38 27.63; 3.09 1.87 27.65; 4.82 9.33 27.65; 3.06 6.97 27.66; 0.27 9.95 26.04; 2.17 7.52 26.06; 0.29 4.96 26.03; 2.11 2.40 26.05; 2.26 9.43 26.08; 0.30 6.92 26.04; 2.02 4.27 26.03; 0.26 1.92 26.03; 3.05 4.89 24.42; 4.95 2.46 24.43; 3.10 -0.09 24.50; 4.91 7.45 24.45; 5.05 4.37 24.42; 3.08 1.87 24.45; 4.83 9.33 24.43; 3.06 6.96 24.48; 0.27 9.93 22.80; 2.16 7.50 22.90; 0.28 4.95 22.81; 2.09 2.40 22.86; 2.26 9.41 22.95; 0.28 6.92 22.84; 2.01 4.27 22.80; 0.24 1.90 22.82; 3.03 4.84 21.15; 4.93 2.43 21.21; 3.08 -0.09 21.39; 4.87 7.46 21.25; 5.04 4.34 21.19; 3.04 1.88 21.26; 4.80 9.34 21.17; 3.05 6.90 21.33; 0.25 9.90 19.47; 2.09 7.44 19.80; 0.23 4.95 19.57; 2.03 2.41 19.66; 2.15 9.32 19.97; 5.81 6.90 19.64; 1.98 4.28 19.47; 0.20 1.90 19.57; 2.91 4.84 17.74; 4.80 2.48 18.01; 2.99 -0.15 18.50; 4.78 7.39 18.06; 4.95 4.39 17.95; 3.04 1.76 18.23; 4.57 9.23 18.00; 2.94 6.90 18.18; 5.41 9.97 16.28; 2.03 7.84 16.84; 5.74 4.98 16.30; 2.28 1.27 16.58; 1.70 9.70 17.20; 5.83 6.91 16.48; 1.92 4.12 15.98; 5.08 1.91 16.21; 3.59 7.65 6.00; 4.98 4.06 6.04; 3.59 5.02 7.31; 4.98 6.70 7.34; 3.59 7.54 8.81; 4.98 4.19 8.81; 3.58 5.02 10.25; 4.98 6.70 10.24; 3.58 7.54 11.69; 4.98 4.17 11.71; 3.58 5.02 13.18; 4.98 6.67 13.13; 3.56 7.58 14.50; 4.98 4.22 14.62; 3.59 2.59 6.00; 4.98 9.12 6.04; 3.59 10.07 7.31; 4.98 1.64 7.34; 3.58 2.49 8.81; 4.98 9.24 8.81; 3.58 10.09 10.25; 4.98 1.66 10.26; 3.59 2.49 11.73; 4.97 9.24 11.70; 3.58 10.09 13.19; 4.98 1.66 13.22; 3.62 2.55 14.65; 4.95 9.04 14.41; 0.79 7.65 6.00; 2.19 4.06 6.04; 0.79 5.02 7.31; 2.19 6.70 7.34; 0.79 7.54 8.81; 2.18 4.19 8.81; 0.79 5.02 10.25; 2.19 6.70 10.24; 0.79 7.54 11.67; 2.19 4.17 11.71; 0.78 5.01 13.15; 2.18 6.66 13.11; 0.83 7.52 14.52; 2.17 4.13 14.59; 0.79 2.59 6.00; 2.19 9.12 6.04; 0.79 10.07 7.31; 2.19 1.64 7.34; 0.79 2.49 8.81; 2.18 9.24 8.81; 0.79 10.08 10.25; 2.19 1.66 10.27; 0.79 2.49 11.73; 2.19 9.24 11.69; 0.78 10.07 13.18; 2.19 1.67 13.22; 0.82 2.53 14.64; 2.15 9.07 14.41"}, "notes_on_the_results": {"warnings": ["At the interface, 1 Al of the film's atoms lost at least half of their bonds within it."]}, "run_times": ["structure search with the learned potential PET-MAD and D3 (168 atoms): 331 s on 16 vCPUs (Intel Xeon).", "r²SCAN+rVV10 relaxation of the stack in our DFT code (168 atoms): 447 s on 32 vCPUs (AMD EPYC).", "r²SCAN+rVV10 gating of the stack with frozen ions in our DFT code (168 atoms): 765 s on 16 vCPUs (AMD EPYC).", "r²SCAN+rVV10 gating of the stack with relaxed ions in our DFT code (168 atoms): 1,805 s on 32 vCPUs (AMD EPYC).", "r²SCAN+rVV10 dielectric response of the bulk crystal in our DFT code (8 atoms): 58 s on 16 vCPUs (AMD EPYC)."]}